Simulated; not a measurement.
{"material": "amorphous Al₄₈Y₃₇Hf₁₅ oxide", "family": "amorphous high-κ oxides", "design": {"base": "Al", "second": "Y", "second_percent": 37, "third": "Hf", "third_percent": 15, "fourth": null, "fourth_percent": 0, "nitrogen": 0}, "nominal_atomic_percent": {"Al": 18.64, "Hf": 5.83, "O": 61.17, "Y": 14.37}, "method": "One cell of this glass, which learned potentials quenched from the melt and DFT then relaxed. One cell's values scatter about the glass's. Springs kept the hot anions from pairing. So fast a quench leaves more disorder than a real glass has, and the composition may really crystallise or unmix. VASP then calculated the cells in r²SCAN+rVV10 at one k-point, without spin. A cell counts as relaxed if no force is over 0.15 eV/Å. A learned potential proposes how the ions follow a strain or a field, and directions in which it slides are pinned. That can leave one cell's modulus a fifth too high. The moduli are Voigt's averages, an upper bound. Neighbours are counted within 1.32 times the cation's usual distance to its three nearest anions, and their means are over the cations. The mean bond length averages each kind of bond's median. The formation energy is from the elements' crystals and molecules, whose runs had their own cutoff and k-meshes, with no correction. The electrons' responses are plain r²SCAN's. The spectrum is of independent electrons on a finer mesh, with the empty bands raised by HSE06's shift. Tauc's line is fitted where α is 30,000 to 200,000 per cm, and no gap is given where it ends well below the cells' lowest transitions. The index is at 633 nm, from ε∞ in a finite field, with that spectrum's dispersion.", "check_against_measurements": {"summary": "Against measurements on dense films and bulk glasses of oxides and oxynitrides, this method's mean error, and its root-mean-square error in a change, were: density 1% low and 5% (45 cases); Young's modulus 18% low and 21% (29 cases); index 1% high and 3% (34 cases); dielectric constant κ 3% low and 37% (76 cases); Tauc gap 13% low and 23% (31 cases, and 1 with no value). Over amorphous materials of all sorts, they were 1% high and 2% for 50 bond lengths, and 1% high and 13% for 53 coordination numbers. No formation energy or thermal conductivity was compared.", "properties": {"density": {"bar": "met", "least_change_taken_as_resolved": "12%"}, "Young's modulus": {"bar": "missed, with an error in a change of 21% (23% among films), against a bar of 11% and 64% for predicting no change", "least_change_taken_as_resolved": "26%"}, "refractive index": {"bar": "missed, with an error in a change of 4.1% among films, against a bar of 3.5% and 19% for predicting no change", "least_change_taken_as_resolved": "7%"}, "dielectric constant κ": {"bar": "missed, with an error in a change of 37% (45% among films), against a bar of 15% and 90% for predicting no change", "least_change_taken_as_resolved": "57%"}, "Tauc gap": {"bar": "missed, with an error in a change of 23%, against a bar of 9% and 39% for predicting no change", "least_change_taken_as_resolved": "26%"}, "mean bond length": {"bar": "missed, with an error in a change of 2.7% among films, against a bar of 2% and 22% for predicting no change", "least_change_taken_as_resolved": "4%"}, "mean coordination number": {"bar": "missed, with an error in a change of 13% (15% among films), against a bar of 10% and 69% for predicting no change", "least_change_taken_as_resolved": "17%"}}}, "atoms_in_the_cell": {"Al": 19, "Hf": 6, "O": 63, "Y": 15}, "density_g_per_cm3": 5.056, "youngs_modulus_gpa": 128.341, "mean_coordination": 5.475, "mean_bond_length_angstrom": 2.083, "formation_energy_ev_per_atom": -3.556, "static_dielectric_constant": 12.931, "refractive_index": 1.862, "tauc_gap_ev": 5.646, "bulk_modulus_gpa": 111.226, "shear_modulus_gpa": 49.072, "electronic_dielectric_constant": 3.388, "hse06_gap_between_levels_at_gamma_ev": 5.325, "failures": [], "structure_from_the_learned_potential": {"cubic_cell_side_angstrom": 10.889, "positions_angstrom": {"Al": [[5.506, 4.936, 5.531], [2.743, 4.635, 6.865], [8.457, 7.313, 6.16], [2.488, 8.629, 3.846], [6.041, 7.635, 10.629], [6.843, 5.294, 1.478], [2.565, 1.466, 6.632], [0.034, 10.249, 2.384], [3.71, 6.344, 0.972], [6.78, 0.096, 1.714], [8.84, 0.626, 7.356], [1.156, 1.767, 0.536], [5.869, 10.697, 6.635], [4.023, 1.844, 0.453], [3.092, 5.66, 3.878], [2.218, 4.234, 0.819], [8.747, 6.49, 3.72], [4.828, 3.368, 2.869], [8.252, 8.946, 1.086]], "Hf": [[4.023, 0.326, 4.381], [5.462, 7.229, 7.491], [0.651, 10.039, 9.13], [9.39, 1.037, 10.416], [10.251, 4.281, 1.64], [8.072, 3.864, 10.021]], "O": [[10.694, 0.617, 1.196], [8.797, 1.674, 5.616], [9.357, 2.107, 8.318], [6.318, 4.521, 10.836], [5.297, 0.662, 1.014], [6.765, 3.798, 5.542], [1.069, 3.101, 1.868], [6.01, 10.276, 4.948], [6.437, 3.879, 2.458], [1.419, 0.275, 7.3], [0.702, 5.405, 0.491], [2.673, 9.681, 5.261], [9.783, 8.932, 1.921], [7.048, 0.578, 7.62], [5.401, 6.763, 1.232], [3.672, 7.296, 3.81], [3.321, 5.308, 10.502], [0.546, 1.099, 9.792], [7.577, 1.937, 10.375], [4.493, 5.002, 7.031], [5.584, 6.574, 9.331], [9.22, 10.095, 6.359], [0.123, 8.151, 10.155], [5.932, 6.671, 5.538], [4.491, 4.613, 4.1], [3.494, 7.444, 7.745], [6.991, 9.3, 2.319], [9.953, 3.026, 10.83], [2.688, 5.497, 2.182], [10.588, 10.798, 4.019], [5.413, 9.272, 7.534], [2.545, 2.991, 7.432], [1.54, 9.296, 2.388], [2.574, 9.804, 9.652], [4.228, 0.626, 6.553], [7.793, 0.875, 2.842], [1.95, 3.069, 10.391], [10.048, 7.46, 6.899], [1.032, 7.682, 4.517], [6.949, 3.937, 8.359], [5.075, 1.849, 3.691], [8.324, 8.078, 4.563], [7.55, 7.402, 7.628], [7.935, 10.543, 0.347], [4.059, 9.704, 3.054], [10.197, 6.051, 2.837], [9.451, 4.968, 8.775], [9.596, 3.332, 3.322], [5.376, 9.235, 10.558], [3.854, 3.304, 1.425], [2.638, 0.864, 0.92], [10.774, 3.641, 6.249], [2.701, 7.687, 0.564], [7.823, 7.731, 10.788], [1.173, 8.651, 7.758], [8.876, 5.72, 5.353], [1.465, 5.387, 7.865], [8.534, 5.034, 0.83], [2.211, 5.076, 5.244], [7.279, 6.394, 2.834], [4.668, 1.971, 9.713], [9.475, 10.473, 8.952], [2.34, 1.527, 4.871]], "Y": [[6.17, 0.356, 9.708], [3.188, 9.557, 7.488], [9.252, 7.151, 9.048], [0.049, 2.184, 4.592], [2.042, 6.998, 9.31], [0.253, 5.863, 5.842], [0.334, 9.329, 5.867], [5.808, 7.945, 3.61], [4.94, 4.163, 9.242], [3.485, 9.756, 0.825], [0.562, 7.386, 1.495], [8.524, 3.731, 6.842], [8.355, 10.333, 4.387], [7.571, 2.709, 3.862], [0.476, 3.311, 8.714]]}}, "structure_relaxed_by_dft": {"cubic_cell_side_angstrom": 10.884, "positions_angstrom": {"Al": [[5.497, 4.931, 5.521], [2.736, 4.624, 6.855], [8.451, 7.307, 6.166], [2.507, 8.638, 3.835], [6.043, 7.627, 10.617], [6.845, 5.3, 1.475], [2.562, 1.462, 6.634], [0.036, 10.247, 2.387], [3.714, 6.337, 0.974], [6.772, 0.097, 1.713], [8.834, 0.618, 7.361], [1.155, 1.762, 0.532], [5.857, 10.705, 6.634], [4.017, 1.844, 0.45], [3.08, 5.66, 3.87], [2.217, 4.235, 0.808], [8.753, 6.491, 3.721], [4.826, 3.375, 2.86], [8.253, 8.937, 1.095]], "Hf": [[4.025, 0.326, 4.385], [5.46, 7.224, 7.487], [0.646, 10.033, 9.12], [9.376, 1.032, 10.417], [10.25, 4.282, 1.633], [8.063, 3.864, 10.019]], "O": [[10.683, 0.623, 1.201], [8.794, 1.666, 5.61], [9.355, 2.098, 8.319], [6.313, 4.523, 10.83], [5.292, 0.664, 1.009], [6.754, 3.789, 5.538], [1.069, 3.1, 1.856], [6.002, 10.295, 4.946], [6.435, 3.887, 2.453], [1.404, 0.275, 7.294], [0.698, 5.409, 0.474], [2.683, 9.674, 5.263], [9.787, 8.925, 1.927], [7.046, 0.584, 7.615], [5.407, 6.756, 1.23], [3.672, 7.291, 3.795], [3.317, 5.307, 10.497], [0.538, 1.092, 9.791], [7.564, 1.935, 10.369], [4.481, 4.994, 7.016], [5.576, 6.565, 9.326], [9.225, 10.09, 6.361], [0.126, 8.164, 10.158], [5.935, 6.665, 5.537], [4.488, 4.624, 4.085], [3.493, 7.438, 7.757], [6.99, 9.299, 2.324], [9.935, 3.021, 10.83], [2.671, 5.496, 2.174], [10.583, 10.79, 4.021], [5.416, 9.264, 7.516], [2.534, 2.986, 7.433], [1.548, 9.309, 2.387], [2.567, 9.797, 9.649], [4.222, 0.633, 6.562], [7.786, 0.879, 2.841], [1.949, 3.062, 10.379], [10.047, 7.449, 6.899], [1.042, 7.678, 4.492], [6.938, 3.935, 8.355], [5.058, 1.855, 3.68], [8.343, 8.08, 4.568], [7.546, 7.398, 7.635], [7.935, 10.534, 0.356], [4.058, 9.695, 3.055], [10.206, 6.039, 2.844], [9.443, 4.96, 8.771], [9.6, 3.331, 3.316], [5.38, 9.229, 10.539], [3.851, 3.307, 1.415], [2.636, 0.862, 0.924], [10.762, 3.637, 6.254], [2.707, 7.686, 0.573], [7.821, 7.722, 10.791], [1.173, 8.647, 7.749], [8.862, 5.717, 5.352], [1.471, 5.386, 7.857], [8.533, 5.035, 0.832], [2.201, 5.058, 5.232], [7.289, 6.399, 2.83], [4.662, 1.962, 9.705], [9.458, 10.462, 8.948], [2.333, 1.521, 4.875]], "Y": [[6.159, 0.352, 9.694], [3.186, 9.551, 7.5], [9.255, 7.15, 9.05], [0.051, 2.172, 4.596], [2.029, 6.995, 9.313], [0.249, 5.852, 5.835], [0.338, 9.317, 5.851], [5.808, 7.934, 3.606], [4.931, 4.158, 9.236], [3.498, 9.751, 0.82], [0.584, 7.379, 1.521], [8.513, 3.721, 6.841], [8.339, 10.338, 4.393], [7.575, 2.717, 3.854], [0.471, 3.319, 8.71]]}}, "run_times": ["melt and quench on the learned potential PET-MAD-S 1.6 (with VASP's single points, to correct its pressure), 6 runs (98 to 103 atoms): 5,166 to 5,894 s each on 4 vCPUs (AMD EPYC).", "r²SCAN+rVV10 relaxation in VASP, 6 runs (98 to 103 atoms): 209 to 629 s each on 16 vCPUs (AMD EPYC, Intel Xeon).", "r²SCAN response to a field in VASP, 4 runs (98 to 103 atoms): 792 to 2,209 s each on 16 vCPUs (AMD EPYC, Intel Xeon).", "r²SCAN+rVV10 force constants in VASP, 4 runs (98 to 103 atoms): 320 to 910 s each on 16 vCPUs (AMD EPYC, Intel Xeon).", "r²SCAN+rVV10 elastic constants in VASP, 6 runs (98 to 103 atoms): 782 to 2,057 s each on 16 vCPUs (AMD EPYC, Intel Xeon).", "HSE06 levels in VASP, 4 runs (98 to 103 atoms): 120 to 396 s each on 16 vCPUs (AMD EPYC, Intel Xeon).", "r²SCAN optical spectrum in VASP, 4 runs (98 to 103 atoms): 516 to 937 s each on 16 vCPUs (AMD EPYC, Intel Xeon)."]}